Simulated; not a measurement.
{"formula": "Ag3Sb", "space_group": "Pmmn", "property": "surface energy and work function", "of": {"face": "(0 0 1)", "termination": "AgSb, with 2 Ag at 0.93 Å beneath it as cut"}, "method": {"name": "r²SCAN on a slab", "program": "dft", "known_error": "In our r²SCAN tests, work functions were 0.2 eV too low on average and up to 0.7 (37 faces of 16 crystals), and five elements' mean surface energies within 21% of measurement; compounds' are untested."}, "notes": ["The surface stress is rough: in our test on one face of a metal, it went from 0.8 to 1.9 N/m with the mesh and the thickness.", "The cut breaks 27.4 Ag–Sb (3.05 to 3.14 Å) and 13.7 Ag–Ag (3.14 Å) bonds per nm², for the two new faces together.", "The slab is bare and stoichiometric. A learned potential (PET-OMat) chose its cut and starting positions, from which r²SCAN relaxed it. A reconstruction may have been missed, and no other thickness was tried.", "The values leave out spin–orbit coupling."], "structure": {"origin_choice": 2, "cell": {"a": 4.873, "b": 5.999, "c": 5.326}, "sites": [["Ag", "2a", 0.25, 0.25, 0.1734], ["Ag", "4e", 0.25, 0.0016, 0.6537], ["Sb", "2b", 0.25, 0.75, 0.1713]], "relaxed_in": "r²SCAN", "starting_structure": "a measured one from the Crystallography Open Database", "slab": {"atoms": 24, "thickness_A": 16.0, "surface_cell": {"a": 4.87, "b": 6.0, "gamma": 90.0}}}, "values": {"surface_energy_J_per_m2": 0.46, "work_function_eV": 4.5, "tensile_surface_stress_averaged_over_directions_N_per_m": 2.0, "outer_atoms_move_out_from_slab_middle_A": {"Ag": -0.17, "Sb": 0.07}}, "ground_state": {"method": "r²SCAN", "program": "dft", "energy_above_hull_meV_per_atom": 44, "magnetic_order": "none"}, "run_times": {"this_property": ["The learned potential PET-OMat, first guess at the structure, which DFT may not use (8 atoms): 8 s on 4 vCPUs (Intel Xeon).", "The learned potential PET-OMat, screening and relaxations of candidate slabs, 3 runs (at most 112 atoms): from 26 s (1 face) to 2.9 min (12 faces) on 16 vCPUs (AMD EPYC), summing to 4.8 min.", "r²SCAN relaxation in a fixed cell, 4 runs (cell with vacuum): from 27 s (24 atoms, 56 k-points, 4 steps) to 2.3 min (48 atoms, 32 k-points, 5 steps) on 16 vCPUs (AMD EPYC), summing to 4.1 min.", "r²SCAN single point, 8 runs: from 13 s (8 atoms, 1,452 k-points) to 2.3 min (48 atoms, 72 k-points, cell with vacuum) on 16 vCPUs (AMD EPYC), summing to 5.7 min.", "Together these used 3.9 vCPU-hours.", "These runs were for 4 cuts of its faces together."]}}